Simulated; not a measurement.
{"formula": "FeRuIr2", "space_group": "P4/mmm", "property": "Mössbauer parameters", "of": {"nucleus": "193Ir"}, "method": {"name": "r²SCAN", "program": "dft", "known_error": "These runs use the DFT code's usual PAW data, as the ground state did."}, "notes": ["The hyperfine field rests on the calculated magnetic order, leaves out its orbital and dipolar parts, which can be as large, and isn't given as a value. It has hardly been tested at this nucleus, and may be several times off.", "Spin–orbit coupling is left out, which can move the gradients at and beside Ir. In our tests it moved some heavy elements' by next to nothing, and Bi's in Bi₂Se₃ by over half.", "The gradients are those of the magnetic state, whose order, uneven filling of the orbitals or slight distortion can give a site a gradient or an asymmetry that the structure's symmetry forbids.", "The remaining notes are on the crystal's structure and ground state.", "r²SCAN puts the magnetic metals Cr, Fe and Co too low in energy beside many of their compounds, so one that has been made can seem unstable, most of all where that element is among its competing phases.", "r²SCAN can give a metal moments that are too large, or that the real one lacks, and can choose the wrong order."], "values": {"sites": {"Ir": {"isomer_shift_mm_per_s": 0.68, "quadrupole_splitting_mm_per_s": 0.77, "Vzz_1e21_V_per_m2": 5.0, "asymmetry": 0, "Vzz_axis": "along c", "contact_hyperfine_field_T": null}}}, "structure": {"cell": {"a": 2.71, "c": 7.373}, "sites": [["Fe", "1a", 0, 0, 0], ["Ru", "1b", 0, 0, 0.5], ["Ir", "2h", 0.5, 0.5, 0.2443]], "relaxed_in": "r²SCAN", "starting_structure": "a calculated one from the Alexandria database"}, "ground_state": {"method": "r²SCAN", "program": "dft", "energy_above_hull_meV_per_atom": 47, "magnetic_order": "antiferromagnetic"}, "notes_on_the_results": {"notes": ["The parameters are for atoms at rest. Velocities are for the γ ray of 73 keV. The splitting has the sign of eQVzz, for the ground level's tabulated quadrupole moment Q of +751 mb (Stone, IAEA, INDC(NDS)-0833, 2021).", "At Ir the calculation gives a contact hyperfine field of zero.", "By Löwdin's projections in the DFT code, Ir's d orbitals hold 7.94 electrons, and dxy + dx²−y² − (dxz + dyz)/2 − dz² is −0.06, with z along the axis of Vzz. These counts move charge from anions to cations, so they compare only between sites with like neighbours, and to about 0.03 electron. A positive imbalance makes Vzz more positive, but uneven p orbitals, which aren't counted, often outweigh it.", "The isomer shift is against Ir metal, from the density at the nucleus by a straight line that is fitted to the measured shifts of 7 sites. So few sites make the known error itself unsure, and five of them are complex ions, which we calculated in salts of our own choice."]}, "run_times": {"this_property": ["r²SCAN single point with electric field gradients (8 atoms, 3,888 k-points, spin-polarised): 99 s on 16 vCPUs (Intel Xeon).", "r²SCAN single point with electric field gradients on a coarser k-mesh as a check (8 atoms, 1,728 k-points, spin-polarised): 80 s on 4 vCPUs (Intel Xeon).", "r²SCAN single point (8 atoms, 800 k-points, spin-polarised): 37 s on 4 vCPUs (AMD EPYC).", "Together these used 34 vCPU-minutes."]}}